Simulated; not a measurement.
{"formula": "Ag2Ge3Te4", "space_group": "C2/m", "property": "dielectric response", "method": {"name": "r²SCAN perturbation theory for the field, and r²SCAN+rVV10 finite displacements for the vibrations, at 0 K", "program": "dft", "known_error": "In our tests against measurements, in r²SCAN, electronic permittivities over 5, in transition metals' compounds, were typically 16% too high (12 crystals)."}, "notes": ["In our tests on crystals that have gaps under 1.5 eV and no Pb or Bi, the electronic permittivity was up to 40% off.", "The indices and the reflectance, at normal incidence, hold well below the gap and above the vibrations, and the polarisability is by Clausius and Mossotti's relation. A single permittivity is a mean over directions, and the single index and the reflectance follow from the mean electronic permittivity. The principal indices are listed lowest first, and the birefringence is their spread.", "Tensors have x along a and y in the plane of a and b, and a Born tensor is that of the atom at its site's listed position, with a row for each direction of the field. An element's sites are numbered in the structure's order.", "The listed frequencies are harmonic, at Γ and transverse, with each degenerate set given once, and a negative one is imaginary. Stability away from Γ wasn't calculated.", "The values leave out spin–orbit coupling.", "The remaining notes are on the crystal's structure and ground state.", "r²SCAN+rVV10 puts Cu's and Ag's filled d levels too high, so such a compound's gap is typically 0.6 to 1.1 eV too narrow, and can close."], "caution": "Some of these results are doubtful; see the notes after them.", "structure": {"cell": {"a": 13.888, "b": 4.369, "c": 9.815, "beta": 126.91}, "sites": [["Ag", "4i", 0.3046, 0, 0.6082], ["Ge", "2a", 0, 0, 0], ["Ge", "4i", 0.37, 0, 0.2276], ["Te", "4i", 0.0489, 0, 0.3427], ["Te", "4i", 0.3215, 0, 0.9119]], "relaxed_in": "r²SCAN+rVV10", "starting_structure": "a calculated one from the Alexandria database"}, "values": {"static_permittivity": null, "electronic_permittivity": 31.6, "ionic_permittivity": null, "refractive_index": 5.62, "principal_refractive_indices": [4.103, 6.0, 6.484], "birefringence": 2.381, "reflectance_below_the_gap": 0.487, "electronic_polarisability_Å3_per_formula_unit": 51.8, "static_permittivity_tensor": null, "electronic_permittivity_tensor": [[34.0, 0, 5.9], [0, 42.0, 0], [5.9, 0, 18.9]], "born_charges_e": [{"site": "Ag", "mean": 1.83, "tensor": [[1.81, 0, 0.4], [0, 2.2, 0], [0.95, 0, 1.49]]}, {"site": "Ge1", "mean": 6.45, "tensor": [[7.37, 0, -1.49], [0, 8.2, 0], [-0.51, 0, 3.77]]}, {"site": "Ge2", "mean": 5.44, "tensor": [[5.55, 0, 1.9], [0, 8.3, 0], [1.25, 0, 2.47]]}, {"site": "Te1", "mean": -5.01, "tensor": [[-4.91, 0, -0.38], [0, -6.4, 0], [-1.07, 0, -3.72]]}, {"site": "Te2", "mean": -5.49, "tensor": [[-6.14, 0, -1.16], [0, -8.2, 0], [-0.88, 0, -2.12]]}], "infrared_active_frequencies_cm-1": [-82, -52, 41, 60, 68, 84, 90, 105, 108, 126, 135, 170], "permittivity_that_each_adds": null, "other_optical_frequencies_cm-1": [46, 47, 72, 88, 91, 96, 101, 111, 124, 135, 149, 169], "highest_polar_longitudinal_frequency_cm-1": 173}, "ground_state": {"method": "r²SCAN+rVV10", "program": "dft", "energy_above_hull_meV_per_atom": 101, "magnetic_order": "none"}, "notes_on_the_results": {"notes": ["The least direct gap is only 0.80 eV in r²SCAN+rVV10, whose gaps are usually too narrow, so the electronic permittivity and the figures that grow with it may be too large. In our tests r²SCAN's ε∞ was 7% above measurement in GaAs, but 29% in Cu₂O, whose band edge has d states.", "The static permittivity is too unsure to count as a result. A vibration at Γ is imaginary, at 82i cm⁻¹, so in r²SCAN+rVV10 the crystal would distort, unless zero-point motion or heat holds it. The ions' response holds only at a minimum. Moving the atoms along the vibration at 82i cm⁻¹ would lower the space group to C2. From the electrons and the real vibrations alone, the static permittivity would be 44.3 along b, and from 25.4 to 62.8 in the plane of a and c, with a mean of 44.2. That leaves out a polar vibration that came out imaginary or at zero, so a real crystal's value may be far higher for a field along that vibration's dipole.", "The lowest optical vibration's kinetic energy is 60% Ge and 38% Te, and the highest one's 59% Ge and 40% Te.", "By site, the lowest vibration's kinetic energy is 42% Ge2, 31% Te2 and 19% Ge1.", "The structure's symmetry forbids piezoelectricity."]}, "run_times": {"this_property": ["r²SCAN+rVV10 finite-difference Γ-point phonons with their ground state (9 atoms, 108 k-points): 2.0 min on 16 vCPUs (Intel Xeon).", "r²SCAN DFPT permittivity and Born charges with their ground state (9 atoms, 108 k-points, 450-point k-mesh for the density and further k-points of its own for the field's response): 2.1 min on 16 vCPUs (AMD EPYC).", "Together these used 65 vCPU-minutes."]}}